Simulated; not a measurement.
{"fragment": "C6H6", "formula": "C6H6", "abbreviations": {"C6H6": "benzene, C6H6"}, "face": "Co(0001)", "about": "Part of a network of reactions for the thermal atomic layer deposition of Co on itself. The slab was cut from the crystal at rev-vdW-DF2's lattice (a = 2.478, c = 4.003 Å), and is 6.0 Å thick, with its lowest 50% of atoms held. It's a magnet in rev-vdW-DF2, with up to 1.7 μB on an atom, and the learned potentials that proposed its structures take no spin. In rev-vdW-DF2's tests of this slab with Cl, CO and an adatom, a finer k-mesh than the energies' moved an energy of adsorption by up to 0.02 eV (1.2%), a wider cell (where the site was the same) by 0.01 eV (0.7%), and more held layers by 0.02 eV (0.9%), where the percentages are of those energies' mean size. r²SCAN+rVV10 makes the clean slab a stronger magnet than rev-vdW-DF2 does (1.80 μB an atom against 1.67), and can stand apart on it: counted from CH₄ and H₂, it puts a C atom 0.67 eV higher, against at most 0.13 on the pure metals without spin.", "method": "Plane-wave PAW DFT. rev-vdW-DF2 made the structures and vibrations, from starts that learned potentials proposed, and r²SCAN+rVV10, optB88-vdW and RPBE are single points on those structures. optB88-vdW is close kin to rev-vdW-DF2, so their agreement shows little, and RPBE has no dispersion, so it binds large fragments too weakly. A star marks what is adsorbed. Each fragment is alone in its cell on a clean face, where a film that grows is crowded and rough. Energies are electronic, with no zero-point energy unless they say so. The slab is Co64, with its lowest 32 atoms held, in a cell of 0.85 nm² by 22.5 Å, with a dipole correction. Its k-mesh is 2×2 shifted for structures and 3×3 shifted for energies, which are extrapolated from a Gaussian smearing of 0.2 eV. Each energy had a search for lower electronic states. rev-vdW-DF2's also tested for a magnet, and the other methods have spin only where it found one. Free molecules and solids were relaxed in rev-vdW-DF2 too, in cells and meshes of their own, and each method has one cutoff for them and the slab. Atoms count as bonded within 1.22 times the sum of their covalent radii plus 0.1 Å, and hollows of different stacking aren't told apart. Wavenumbers are with the slab held still, so by the reduced mass the stretch of a bond to one of its atoms is too low, by up to about half where that atom is much the lighter.", "search": "The learned potential PET-MAD relaxed 112 starts, which were made by docking it at random sites. It then tried 96 changes to the lowest. Another learned potential relaxed 144 more starts. DFT relaxed 4 of the proposed structures.", "known_errors": ["Against 9 binding energies of H, O and small molecules on Ru, Rh and Ir, derived from measurements, the mean absolute error was 0.33 eV (29% of the mean size) in rev-vdW-DF2, 0.49 (43%) in r²SCAN+rVV10, 0.33 (29%) in optB88-vdW and 0.29 (25%) in RPBE. In rev-vdW-DF2, all of them were too strong. RPBE's error is mostly that of NH₃ and two alkanes, which it binds too weakly or not at all. In rev-vdW-DF2, 7 differences between them of over 0.2 eV (0.61 on average) were 25% off, and 100% had the right sign. So rev-vdW-DF2 missed our pass mark (0.2 eV and 25%, with differences under 50% off and 85% right in sign). Trends between faces are barely tested. No measured case had a halogen, a precursor or a large ligand, or was on Mo or a compound.", "A random 75 early fragments were searched again, about three times as hard and from another seed. In rev-vdW-DF2 that found a state over 0.1 eV lower (3% of a mean formation energy) in 6 of them, by at most 0.8 eV. The larger ones among them had had about 50 to 65 starts on PET-MAD, where later ones have 112."], "first_starts_that_became_something_else_on_PET-MAD": {"cyclo[CCCHCHCHCH]* + 2 H*": 9, "cyclo[CCHCHCHCHCH]* + H*": 5, "cyclo[CCHCCHCHCH]* + 2 H*": 4}, "adsorption_energy_eV": {"reaction": "C6H6(g) → C6H6*", "rev-vdW-DF2": -1.63, "r²SCAN+rVV10": -1.61, "optB88-vdW": -1.41, "RPBE": 0.24, "range": "1.87 eV, 153% of their mean size (0.22 eV without RPBE)", "signs": "differ, but only by RPBE's"}, "formation_energy_eV": {"reaction": "6 CH4(g) → C6H6* + 9 H2(g)", "rev-vdW-DF2": 4.73, "r²SCAN+rVV10": 5.66, "optB88-vdW": 4.87, "RPBE": 7.24, "range": "2.51 eV, 45% of their mean size (0.93 eV without RPBE)", "signs": "agree"}, "desorption": {"about": "Whole, by detailed balance with an ideal gas, assuming that every collision sticks with no barrier, on 15 sites a nm². It may react sooner. The adsorbate's atoms vibrate harmonically on a rigid slab, with imaginary modes and those under 50 cm⁻¹ raised to that, which understates the entropy of what is loosely bound.", "°C": [200, 300, 400], "rev-vdW-DF2_zero_point_change_on_adsorbing_eV": -0.08, "free_energy_of_adsorption_at_10_Pa_eV": {"rev-vdW-DF2": [-0.49, -0.24, 0.0], "r²SCAN+rVV10": [-0.47, -0.22, 0.02], "optB88-vdW": [-0.27, -0.03, 0.22]}, "log10_rate_constant_per_s": {"rev-vdW-DF2": [-1.2, 1.8, 3.9], "r²SCAN+rVV10": [-1.0, 1.9, 4.0], "optB88-vdW": [1.1, 3.7, 5.5], "range": [2.3, 1.9, 1.6]}, "unbound_at_this_structure_or_too_weakly_bound_for_a_rate_in": ["RPBE"]}, "in_rev-vdW-DF2": {"bonded": "C to 1 Co (×3)", "bonds_to_the_slab_Å": {"C3–Co(s)": [2.01], "C7–Co(s)": [2.01], "C11–Co(s)": [2.01]}, "own_bonds_Å": {"C1–C3": 1.44, "C3–C5": 1.44, "C5–C7": 1.44, "C7–C9": 1.44, "C1–C11": 1.44, "C9–C11": 1.44}, "bader_charge_e": -0.47, "bader_charges_e": {"C1": -0.14, "C3": -0.12, "C5": -0.14, "C7": -0.12, "C9": -0.14, "C11": -0.12}, "work_function_eV": {"clean": 5.21, "with_it": 4.05}, "d_band_centre_of_the_bonded_atoms_when_clean_eV": -1.39, "moment_of_the_cell_μB": {"clean": 106.89, "with_it": 104.93}, "largest_move_of_a_slab_atom_Å": 0.09, "wavenumbers_cm-1": "67 73 79 219 220 231 472 474 546 546 620 730 752 754 839 840 843 874 931 932 979 1087 1088 1106 1270 1321 1356 1357 1404 1405 2960 2964 2967 3053 3055 3056", "structure_Å": "C1 0.00 0.00 2.00; H2 0.00 -1.07 2.28; C3 1.25 0.71 2.08; H4 2.14 0.20 2.46; C5 1.24 2.15 2.00; H6 2.17 2.68 2.28; C7 0.00 2.88 2.08; H8 0.00 3.90 2.47; C9 -1.24 2.15 2.00; H10 -2.16 2.68 2.27; C11 -1.25 0.71 2.08; H12 -2.14 0.20 2.47; Co(s) 1.29 0.69 0.06; Co(s) 0.01 2.91 0.07; Co(s) -1.28 0.69 0.07"}, "run_times": ["a search for a fragment's poses with the learned potential PET-MAD (76 atoms): 508 s on 16 vCPUs (AMD EPYC).", "relaxations with a learned potential, and not DFT (76 atoms): 17 s on one shared H100.", "rev-vdW-DF2 relaxation of a slab, 5 runs (64 to 76 atoms): 82 to 1,132 s each on 16 vCPUs (AMD EPYC, Intel Xeon).", "rev-vdW-DF2 single point on a slab, with a search for lower electronic states, 3 runs (64 to 76 atoms): 138 to 493 s each on 16 vCPUs (Intel Xeon).", "r²SCAN+rVV10 single point on a slab, with a search for lower electronic states, 2 runs (64 to 76 atoms): 241 to 506 s each on 16 vCPUs (AMD EPYC, Intel Xeon).", "optB88-vdW single point on a slab, with a search for lower electronic states, 2 runs (64 to 76 atoms): 277 to 324 s each on 16 vCPUs (Intel Xeon).", "RPBE single point on a slab, with a search for lower electronic states, 2 runs (64 to 76 atoms): 124 to 147 s each on 16 vCPUs (AMD EPYC).", "rev-vdW-DF2 force constants of an adsorbate by finite differences in the DFT code, 2 runs (76 atoms): 776 to 784 s each on 16 vCPUs (AMD EPYC)."]}